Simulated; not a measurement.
{"material": "amorphous SiO₂/largely crystalline HfO₂ with an oxide layer of 50% Ba and 50% Ga", "family": "dipole layers between amorphous silica and largely crystalline hafnia", "design": {"dopant": "Ga", "codopant": "Ba", "share": 50}, "added_cations_1e14_per_cm2": {"Ba": 3.63, "Ga": 3.63}, "method": "Learned potentials made this structure. NEP89 quenched the two films, and PET-MAD relaxed them, and then, with every mass set to 25 u, melted the middle of the stack at 5000 K, held it at 3200 K for 4.5 ps, cooled it to 1400 K in 9 ps and then to 100 K, and relaxed it. r²SCAN at 500 eV (PAW, Γ point, dipole correction) then relaxed it for up to 12 steps, towards 0.12 eV/Å. Atoms tagged 0 stayed where the potentials put them, and those tagged 2 moved as one body. The undoped stacks' and crystalline oxides' values were calculated beforehand in the DFT code, with the same PAW files. A threshold shift is the vacuum step of a blank, which is the same stack with a layer of HfO₂, less this stack's.", "check_against_measurements": "This method missed its check: for six elements, differences between mean shifts were 0.32 V off, where 0.25 was allowed and predicting no change gives 0.44. That supports a large change's direction, and not its size. The other quantities are unchecked. No measured shift was compared for Ba. No measured shift was compared for Ga.", "limits": "There is no silicon channel, gate metal or fixed charge, and the layer was put at the interface by hand. The potentials have no explicit long-range electrostatics. PET-MAD's energies favour large dipoles more than r²SCAN's do, so it probably exaggerates differences between layers. The slab's free faces can set its gap. The melt's height is fixed by an assumed volume for each oxide, which the added thickness mostly repeats.", "note": "This is one small glass. Its step scatters from glass to glass by 0.6 to 1.2 V, depending on the layer, so only the mean of many is a prediction. A state's shares are as the DFT code divides it among the atoms, and another division would give other shares.", "zero_of_the_shifts": "The blank only adds HfO₂ to HfO₂, which should shift nothing, yet its vacuum step lies 0.26 ± 0.05 V from that of the stack with no layer, for an unknown cause. So the zero of these shifts is unsure by about that much, and those from the blank were mostly more negative than the measured ones.", "threshold_shift_of_all_cells_V": {"mean": -0.695, "standard_error": 0.082, "cells": 128, "mean_from_the_stack_with_no_layer": -0.43}, "r2SCAN": {"vacuum_step_hafnia_less_silica_eV": -1.631, "slab_gap_eV": 3.663, "highest_filled_state_shares": {"Si": 0.01, "O": 0.94, "Hf": 0.0, "Ba": 0.02, "Ga": 0.03}, "lowest_empty_state_shares": {"Si": 0.0, "O": 0.4, "Hf": 0.6, "Ba": 0.0, "Ga": 0.0}, "threshold_shift_V": 1.01, "largest_force_left_eV_per_angstrom": 0.071, "dopants": {"Ba": {"effective_coordination_number": 6.39, "oxygen_bond_angstrom": 2.776, "share_of_its_oxygens_on_Si": 0.64, "share_of_its_oxygens_on_Hf": 0.36}, "Ga": {"effective_coordination_number": 3.89, "oxygen_bond_angstrom": 1.848, "share_of_its_oxygens_on_Si": 0.5, "share_of_its_oxygens_on_Hf": 0.36}}, "Si_O_Si_bridges": 41, "oxygens_on_one_Si": 15, "O_O_bonds": 0}, "structure_from_the_learned_potentials": {"cell_angstrom": [10.5, 10.5, 29.0], "elements": "Si O O Si Si O O O O Si O O O Si O Si O Si O O O O Si O Si Si Si Si O O Si O O O Si Si Si Si O O O O Si O O O Si O O O O O O O O Si O O O O O O O O O Si O Si O Si O Si O O O Hf O O Hf O Hf Hf Hf O O Hf Hf O Hf O O O Hf O Hf O O O O O Hf Hf O O Hf O Hf O O O O O O Hf Hf O O Hf O O O O O Hf O Hf O O O Hf O Hf O O O Hf Hf O O Hf O O O O Ba O O Ga O Ba O O Ba Ba Ga Ga O O O O Ga O", "tags": "011110101110101011011100011100110011010010000101001111111101111000100001212211212121211222211211112122212211112111122122121122222212211212112121111111111111111111", "positions_angstrom": [[6.169, 8.598, 8.391], [9.52, 0.124, 12.197], [9.699, 3.161, 9.614], [10.064, 10.035, 10.786], [7.918, 5.793, 11.847], [3.147, 6.063, 6.632], [3.56, 5.671, 10.632], [7.966, 6.501, 5.888], [5.455, 8.199, 9.769], [7.376, 6.679, 14.899], [9.692, 10.106, 16.63], [3.481, 0.656, 8.052], [6.591, 4.918, 11.747], [1.668, 5.991, 7.322], [5.981, 9.478, 12.2], [1.436, 3.488, 6.023], [1.813, 8.953, 13.361], [9.937, 1.542, 12.934], [7.749, 8.847, 8.582], [0.443, 1.213, 14.135], [4.912, 1.275, 10.076], [1.572, 7.283, 11.328], [9.06, 3.06, 6.368], [9.16, 4.525, 7.013], [2.323, 1.757, 8.239], [10.321, 3.853, 10.945], [4.898, 5.231, 11.589], [2.053, 6.083, 10.34], [2.502, 4.258, 5.01], [5.231, 5.897, 5.232], [8.65, 7.723, 9.399], [9.225, 4.795, 11.705], [0.892, 1.212, 8.761], [1.892, 6.64, 8.802], [5.148, 8.398, 11.363], [1.775, 7.937, 14.64], [6.396, 6.218, 6.376], [2.038, 8.779, 11.739], [6.425, 4.864, 7.313], [9.197, 1.808, 7.402], [8.072, 6.321, 13.405], [5.918, 7.503, 7.232], [6.14, 3.351, 6.736], [2.119, 2.193, 6.687], [5.834, 2.175, 7.806], [6.708, 2.502, 15.882], [3.899, 4.96, 5.659], [3.598, 8.978, 11.464], [10.445, 3.09, 5.428], [4.702, 3.563, 5.987], [4.588, 4.993, 16.01], [1.182, 9.931, 10.975], [1.059, 4.818, 10.604], [0.246, 2.628, 11.934], [5.176, 6.891, 11.996], [3.884, 2.51, 10.615], [2.849, 2.782, 9.383], [9.254, 0.529, 9.767], [7.493, 2.953, 5.854], [4.311, 4.73, 13.112], [7.952, 6.832, 10.585], [9.723, 8.554, 10.262], [3.289, 2.158, 12.065], [9.209, 6.753, 8.22], [0.376, 6.528, 6.401], [5.028, 0.92, 8.47], [8.297, 7.829, 15.557], [9.854, 1.72, 8.884], [5.696, 10.062, 7.97], [9.309, 6.097, 6.771], [1.32, 4.409, 7.383], [7.933, 2.327, 16.876], [7.407, 10.1, 22.172], [0.42, 7.067, 14.731], [2.154, 2.364, 23.938], [5.658, 3.735, 22.463], [4.34, 1.901, 14.57], [9.315, 6.336, 20.058], [3.909, 6.319, 23.566], [7.78, 1.136, 17.985], [2.157, 3.734, 22.465], [5.378, 9.951, 18.579], [9.157, 8.986, 22.465], [1.842, 0.985, 16.662], [5.66, 5.174, 23.989], [7.391, 2.273, 19.863], [0.526, 7.466, 19.912], [7.406, 7.574, 21.981], [0.409, 6.321, 23.566], [0.404, 7.573, 21.981], [9.157, 7.615, 23.939], [4.618, 5.89, 18.674], [2.052, 10.027, 17.938], [5.659, 10.424, 23.988], [10.084, 8.005, 16.359], [5.182, 0.185, 16.765], [9.05, 3.624, 20.339], [9.032, 1.107, 20.153], [2.154, 7.614, 23.94], [2.134, 8.724, 20.353], [2.156, 8.985, 22.467], [7.409, 6.32, 23.565], [3.902, 7.573, 21.982], [3.779, 8.653, 18.216], [0.408, 1.071, 23.563], [0.407, 10.098, 22.175], [0.302, 2.372, 19.859], [5.726, 3.5, 20.342], [3.497, 0.577, 18.983], [10.127, 6.227, 17.356], [0.404, 2.322, 21.979], [1.999, 6.252, 19.488], [0.143, 3.652, 18.368], [9.135, 5.002, 18.597], [7.515, 7.595, 19.848], [9.157, 10.424, 23.989], [3.901, 2.322, 21.979], [5.89, 4.892, 17.465], [0.409, 4.85, 22.176], [2.158, 10.423, 23.989], [2.238, 3.099, 20.192], [5.655, 2.365, 23.934], [5.594, 8.414, 20.24], [3.726, 7.318, 19.747], [2.16, 5.172, 23.99], [3.908, 1.071, 23.564], [9.155, 2.365, 23.934], [3.908, 4.849, 22.175], [5.655, 7.615, 23.937], [9.158, 3.736, 22.463], [7.333, 5.393, 15.9], [7.408, 1.072, 23.562], [3.907, 10.098, 22.175], [9.163, 8.84, 20.322], [0.632, 0.606, 18.979], [5.657, 8.986, 22.464], [4.102, 2.316, 19.782], [7.403, 2.325, 21.978], [5.818, 0.952, 19.878], [9.204, 10.196, 18.696], [9.159, 5.174, 23.989], [7.63, 3.558, 18.044], [7.408, 4.851, 22.173], [3.166, 7.176, 14.661], [6.458, 1.757, 12.395], [4.921, 3.707, 10.804], [1.628, 8.794, 16.047], [4.504, 5.96, 14.478], [9.403, 2.418, 16.258], [2.278, 4.668, 17.209], [7.369, 9.088, 18.483], [1.964, 3.918, 14.679], [4.61, 9.554, 14.415], [9.992, 4.43, 14.455], [4.97, 1.965, 16.27], [0.174, 1.044, 15.899], [5.865, 7.203, 14.675], [8.622, 2.323, 13.364], [4.652, 3.024, 17.846], [7.274, 6.078, 18.577], [3.197, 3.092, 13.692], [0.299, 8.662, 18.302]]}, "structure_after_r2SCAN": {"cell_angstrom": [10.5, 10.5, 29.0], "elements": "Si O O Si Si O O O O Si O O O Si O Si O Si O O O O Si O Si Si Si Si O O Si O O O Si Si Si Si O O O O Si O O O Si O O O O O O O O Si O O O O O O O O O Si O Si O Si O Si O O O Hf O O Hf O Hf Hf Hf O O Hf Hf O Hf O O O Hf O Hf O O O O O Hf Hf O O Hf O Hf O O O O O O Hf Hf O O Hf O O O O O Hf O Hf O O O Hf O Hf O O O Hf Hf O O Hf O O O O Ba O O Ga O Ba O O Ba Ba Ga Ga O O O O Ga O", "tags": "011110101110101011011100011100110011010010000101001111111101111000100001212211212121211222211211112122212211112111122122121122222212211212112121111111111111111111", "positions_angstrom": [[6.169, 8.598, 8.391], [9.597, 0.081, 12.211], [9.703, 3.193, 9.545], [10.098, 10.026, 10.775], [7.969, 5.808, 11.792], [3.147, 6.063, 6.632], [3.606, 5.673, 10.577], [7.966, 6.501, 5.888], [5.489, 8.134, 9.754], [7.545, 6.741, 14.822], [9.923, 10.152, 16.465], [3.481, 0.656, 8.052], [6.631, 4.945, 11.721], [1.668, 5.991, 7.322], [6.02, 9.465, 12.16], [1.436, 3.488, 6.023], [1.964, 8.977, 13.292], [10.023, 1.534, 12.87], [7.749, 8.847, 8.582], [0.633, 1.26, 13.991], [4.928, 1.277, 10.07], [1.624, 7.278, 11.326], [9.06, 3.06, 6.368], [9.16, 4.525, 7.013], [2.323, 1.757, 8.239], [10.351, 3.858, 10.872], [4.938, 5.228, 11.525], [2.091, 6.083, 10.324], [2.502, 4.258, 5.01], [5.231, 5.897, 5.232], [8.663, 7.74, 9.378], [9.253, 4.793, 11.63], [0.892, 1.212, 8.761], [1.892, 6.64, 8.802], [5.181, 8.392, 11.33], [1.944, 7.914, 14.526], [6.396, 6.218, 6.376], [2.103, 8.791, 11.666], [6.425, 4.864, 7.313], [9.197, 1.808, 7.402], [8.182, 6.357, 13.324], [5.918, 7.503, 7.232], [6.14, 3.351, 6.736], [2.119, 2.193, 6.687], [5.834, 2.175, 7.806], [6.929, 2.511, 15.707], [3.899, 4.96, 5.659], [3.646, 8.996, 11.331], [10.445, 3.09, 5.428], [4.702, 3.563, 5.987], [4.836, 4.974, 15.848], [1.222, 9.928, 10.918], [1.108, 4.813, 10.586], [0.268, 2.611, 11.823], [5.174, 6.892, 11.999], [3.923, 2.535, 10.563], [2.882, 2.81, 9.338], [9.263, 0.552, 9.801], [7.493, 2.953, 5.854], [4.387, 4.705, 13.039], [7.962, 6.857, 10.556], [9.756, 8.56, 10.22], [3.295, 2.213, 11.997], [9.209, 6.753, 8.22], [0.376, 6.528, 6.401], [5.028, 0.92, 8.47], [8.477, 7.892, 15.451], [9.854, 1.72, 8.884], [5.696, 10.062, 7.97], [9.309, 6.097, 6.771], [1.32, 4.409, 7.383], [8.151, 2.333, 16.708], [7.661, 10.114, 21.986], [0.564, 7.086, 14.603], [2.408, 2.379, 23.752], [5.912, 3.75, 22.276], [4.5, 1.949, 14.44], [9.559, 6.358, 19.907], [4.163, 6.334, 23.379], [7.981, 1.147, 17.821], [2.411, 3.749, 22.279], [5.646, 9.99, 18.397], [9.41, 9.001, 22.279], [2.127, 0.933, 16.454], [5.914, 5.189, 23.803], [7.632, 2.302, 19.683], [0.759, 7.492, 19.726], [7.66, 7.589, 21.795], [0.663, 6.336, 23.379], [0.658, 7.588, 21.795], [9.411, 7.63, 23.752], [4.84, 5.935, 18.5], [2.301, 10.03, 17.783], [5.913, 10.439, 23.802], [10.272, 8.053, 16.22], [5.425, 0.232, 16.602], [9.289, 3.659, 20.156], [9.289, 1.148, 19.973], [2.408, 7.629, 23.754], [2.373, 8.768, 20.157], [2.41, 9.0, 22.28], [7.663, 6.335, 23.378], [4.156, 7.588, 21.796], [4.046, 8.683, 18.026], [0.661, 1.086, 23.377], [0.661, 10.113, 21.989], [0.556, 2.423, 19.666], [5.98, 3.529, 20.152], [3.754, 0.595, 18.815], [10.348, 6.304, 17.254], [0.657, 2.337, 21.793], [2.25, 6.3, 19.328], [0.396, 3.717, 18.196], [9.355, 5.032, 18.442], [7.765, 7.622, 19.674], [9.411, 10.439, 23.802], [4.155, 2.337, 21.793], [6.108, 4.907, 17.327], [0.663, 4.865, 21.989], [2.412, 10.438, 23.803], [2.486, 3.122, 20.024], [5.908, 2.38, 23.748], [5.845, 8.448, 20.061], [3.972, 7.369, 19.568], [2.414, 5.187, 23.804], [4.162, 1.086, 23.377], [9.408, 2.38, 23.748], [4.162, 4.864, 21.989], [5.909, 7.63, 23.75], [9.412, 3.751, 22.277], [7.566, 5.44, 15.807], [7.662, 1.087, 23.375], [4.16, 10.113, 21.989], [9.415, 8.871, 20.151], [0.879, 0.68, 18.761], [5.911, 9.001, 22.278], [4.344, 2.33, 19.605], [7.657, 2.34, 21.792], [6.063, 0.976, 19.714], [9.451, 10.244, 18.534], [9.412, 5.189, 23.802], [7.863, 3.571, 17.864], [7.662, 4.866, 21.987], [3.3, 7.106, 14.536], [6.51, 1.872, 12.397], [4.986, 3.721, 10.718], [1.854, 8.754, 15.939], [4.712, 5.985, 14.338], [9.641, 2.436, 16.142], [2.501, 4.806, 17.037], [7.637, 9.096, 18.303], [2.064, 3.917, 14.635], [4.675, 9.596, 14.342], [10.122, 4.452, 14.328], [5.182, 2.01, 16.114], [0.429, 1.078, 15.758], [6.024, 7.254, 14.643], [8.722, 2.313, 13.341], [4.889, 3.044, 17.692], [7.496, 6.077, 18.462], [3.279, 3.107, 13.626], [0.525, 8.724, 18.148]]}, "run_times": ["melt and quench of 2 cells with the learned potential PET-MAD, 64 runs (162 atoms): 2,363 to 5,085 s each on 4 vCPUs (AMD EPYC, Intel Xeon).", "r²SCAN relaxation, 128 runs (162 atoms): 105 to 721 s each on 16 vCPUs (AMD EPYC, Intel Xeon).", "HSE06 single point, 4 runs (162 atoms): 420 to 1,134 s each on 16 vCPUs (AMD EPYC, Intel Xeon)."]}